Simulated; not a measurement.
{"formula": "BaAgAu4Sn2", "space_group": "R-3m", "property": "electric field gradients and quadrupole couplings", "method": {"name": "r²SCAN", "program": "dft", "known_error": "These runs use's own PAW data, which differ from the ground state's."}, "notes": ["The gradients are for atoms at rest. Vzz is the tensor's principal value of largest size. A coupling is the size of eQVzz/h, for the isotope's tabulated quadrupole moment Q (Stone, IAEA, INDC(NDS)-0833, 2021). A site's number counts its element's sites in the structure's order.", "Spin–orbit coupling is left out, which can move the gradients at and beside Au and Sn. In our tests it moved some heavy elements' by next to nothing, and Bi's in Bi₂Se₃ by over half."], "caution": "Some of these results are doubtful; see the notes after them.", "values": {"sites": {"Ba": {"Vzz_1e21_V_per_m2": -1.25, "asymmetry": 0.0, "isotope": "137Ba", "quadrupole_coupling_size_MHz": 7.15, "highest_NQR_line_MHz": 3.58}, "Ag": {"Vzz_1e21_V_per_m2": 4.22, "asymmetry": 0.0}, "Au1": {"Vzz_1e21_V_per_m2": 4.19, "asymmetry": 0.0, "Vzz_axis": "along c (towards a neighbouring Sn)", "isotope": "197Au", "quadrupole_coupling_size_MHz": 55.4, "highest_NQR_line_MHz": 27.7}, "Au2": {"Vzz_1e21_V_per_m2": 6.87, "asymmetry": 0.0, "Vzz_axis": "along c (towards a neighbouring Ag)", "isotope": "197Au", "quadrupole_coupling_size_MHz": 90.9, "highest_NQR_line_MHz": 45.5}, "Sn": {"Vzz_1e21_V_per_m2": null}}}, "structure": {"cell": {"a": 4.689, "c": 29.827}, "sites": [["Ba", "3a", 0, 0, 0], ["Ag", "3b", 0, 0, 0.5], ["Au", "6c", 0, 0, 0.1405], ["Au", "6c", 0, 0, 0.4031], ["Sn", "6c", 0, 0, 0.2389]], "relaxed_in": "r²SCAN", "starting_structure": "a calculated one from the Alexandria database"}, "ground_state": {"method": "r²SCAN", "program": "dft", "energy_above_hull_meV_per_atom": 86, "magnetic_order": "none"}, "notes_on_the_results": {"notes": ["In 10²¹ V/m², Vzz comes out as −0.34 (asymmetry 0.00) at Sn. That isn't given as a value, since it changes much with the k-points.", "By Löwdin's projections in the DFT code, Au1's d orbitals hold 9.73 electrons, and dxy + dx²−y² − (dxz + dyz)/2 − dz² is +0.01, with z along the axis of Vzz; Au2's d orbitals hold 9.69 electrons, and dxy + dx²−y² − (dxz + dyz)/2 − dz² is −0.04, with z along the axis of Vzz. These counts move charge from anions to cations, so they compare only between sites with like neighbours, and to about 0.03 electron. A positive imbalance makes Vzz more positive, but uneven p orbitals, which aren't counted, often outweigh it.", "The gradient at Au1 and Au2 is less sure than the known error says. Those of linear gold(I) were 11 to 38% too small, and those of square-planar gold(III) up to 1.9 mm/s off, most of all where the measured one is near zero.", "At Ba and Ag, a coarser mesh of k-points may change the gradient by up to a quarter, or by 0.04 × 10²¹ V/m² where it is small."]}, "run_times": {"this_property": ["r²SCAN single point with electric field gradients (8 atoms, 2,700 k-points): 2.5 min on 4 vCPUs (Intel Xeon).", "r²SCAN single point with electric field gradients on a coarser k-mesh as a check (8 atoms, 1,323 k-points): 60 s on 4 vCPUs (Intel Xeon).", "r²SCAN single point (8 atoms, 578 k-points): 37 s on 4 vCPUs (AMD EPYC).", "Together these used 17 vCPU-minutes."]}}